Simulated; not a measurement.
{"formula": "HfN", "space_group": "P6_3/mmc", "property": "band gap", "method": {"name": "HSE06, without phonons or spin–orbit coupling", "program": "dft", "known_error": "In our tests HSE06 closed several narrow gaps, of up to 0.3 eV, and an optical one of 0.75 eV. A zero can also be false where the real crystal has a lower symmetry."}, "notes": ["The calculation keeps the crystal's symmetry, so it could miss a gap that needs orbitals or charges to order, or atoms to pair."], "structure": {"cell": {"a": 3.17, "c": 10.685}, "sites": [["Hf", "2a", 0, 0, 0], ["Hf", "2c", "1/3", "2/3", 0.25], ["N", "4f", "1/3", "2/3", 0.6179]], "relaxed_in": "r²SCAN", "starting_structure": "a calculated one from the Open Quantum Materials Database"}, "values": {"band_gap_eV": 0.0}, "measured": ["Measured on HfN (Fm-3m): band gap 0 eV (a metal, no gap)."], "ground_state": {"method": "r²SCAN", "program": "dft", "energy_above_hull_meV_per_atom": 0, "band_gap_eV": 0.0, "band_gap_with_spin_orbit_eV": 0.0, "magnetic_order": "none"}, "run_times": {"this_property": ["HSE06 single point with band energies (8 atoms, 243 k-points, bands at 7 k-points): 1.8 min on 16 vCPUs (AMD EPYC)."]}}